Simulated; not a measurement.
{"formula": "CdNbO3F", "space_group": "P2_1/m", "property": "band gap", "method": {"name": "HSE06, without phonons or spin–orbit coupling, but for the values that name the coupling", "program": "dft"}, "notes": ["HSE06's band edges were sought on its k-mesh, at points where the ground state's bands lie at or near their edges, and where its own levels pointed to a narrower gap. So a place that symmetry doesn't fix is usually taken from those bands, and is only rough.", "Coordinates of k are in the reciprocal axes of the conventional cell."], "structure": {"cell": {"a": 6.658, "b": 3.746, "c": 7.091, "beta": 110.73}, "sites": [["Cd", "2e", 0.1358, 0.25, 0.2089], ["Nb", "2e", 0.3402, 0.25, 0.7925], ["O", "2e", 0.1023, 0.25, 0.8814], ["O", "2e", 0.2078, 0.25, 0.5287], ["O", "2e", 0.5768, 0.25, 0.134], ["F", "2e", 0.6456, 0.25, 0.7581]], "relaxed_in": "r²SCAN", "starting_structure": "a calculated one from the Open Quantum Materials Database"}, "values": {"band_gap_eV": 5.33, "gap_type": "indirect", "valence_top_at": "near k = (0, 0.34, 0)", "conduction_bottom_at": "zone-boundary point k = (0.5, 0, −0.5)", "least_direct_gap_eV": 5.37, "least_direct_gap_at": "near k = (0.54, 0, −0.27)", "band_gap_with_spin_orbit_eV": 5.32}, "ground_state": {"method": "r²SCAN", "program": "dft", "energy_above_hull_meV_per_atom": 17, "band_gap_eV": 4.21, "magnetic_order": "none"}, "notes_on_the_results": {"notes": ["The gap with spin–orbit coupling is HSE06's, less the 0.01 eV that the coupling takes from the gap in r²SCAN on this structure.", "The remaining notes are on the crystal's structure and ground state.", "The crystal's relaxation began in space group P-1 with 12 atoms in the primitive cell, and ended within 0.03 Å of the higher symmetry of space group P2_1/m."], "on_the_method": {"known_error": "In our tests on 35 oxides of early transition metals to which it gave over 4 eV, HSE06's gap was always wider than the measured one, mostly an edge of absorption, by 1.0 eV on average."}}, "run_times": {"this_property": ["HSE06 single point with band energies (12 atoms, 45 k-points, bands at 11 k-points): 17 s on 16 vCPUs (Intel Xeon).", "r²SCAN+SOC single point with band energies (12 atoms, 54 k-points, with a search for the band edges over many further k-points): 12 s on 16 vCPUs (Intel Xeon).", "Together these used 7.7 vCPU-minutes.", "Of these, the runs added for a study of the band edges with spin–orbit coupling (methods run: r²SCAN+SOC) used 3.2 vCPU-minutes.", "A calculation may also rest on runs that weren't added for it."]}}